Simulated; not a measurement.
{"formula": "Sc2Pd5Sn", "space_group": "Pbam", "property": "orbital make-up of the electronic states", "method": {"name": "r²SCAN, with Löwdin's projections of the states", "program": "our DFT code", "known_error": "In our tests on 61 crystals, our DFT code and VASP agreed within 0.05 eV on a centre and 1 point on a share nine times in ten, but another choice of orbitals often changes a share by 10 to 60% of itself, and typically moves a centre by 0.1 eV, or by 0.3 for an early metal's d and 0.7 for a metal's p."}, "notes": ["Our DFT code projects the states on free atoms' orbitals, made orthogonal by Löwdin's method, and our own script averages over energy, so counts and shares are approximate.", "A shell's centre is the mean energy of the middle 80% of its filled states, over all its element's atoms, and its marks are the means around their 10% and 90% points. Its count includes its share of the bonds, so a formally empty shell has one too.", "Energies are from the Fermi level, and states are counted down to −12 eV, or −17 for Sc 3d, Sn 5s and Sn 5p. A shell may have gaps between its marks, so its centre is a mean and needn't be a level. Weight in a distant band can pull a mark far out, and the centre too.", "Densities of states are of both spins, and are converged to about 5%, except beside narrow peaks and in dips. Those at the Fermi level are averaged over about 0.1 eV, so beside a steep edge they take in its tail.", "The rest of the states lies in shells that aren't named, such as most elements' outer s, or in no orbital, as between the atoms. Most metals' empty p shells aren't projected on, so their neighbours' counts and shares take in part of that weight.", "The d shell of Sc is wide enough to take in part of the neighbours' states, so its weight in the filled states and at the Fermi level can be too high.", "These states are calculated without spin–orbit coupling, which would split Sn 5p."], "values": {"filled_shells": {"Sc 3d": {"electrons_per_atom": 1.7, "centre_eV": -3.32, "lower_mark_eV": -5.3, "upper_mark_eV": -0.7}, "Pd 4d": {"electrons_per_atom": 9.3, "centre_eV": -3.69, "lower_mark_eV": -5.1, "upper_mark_eV": -2.2}, "Sn 5s": {"electrons_per_atom": 1.4, "centre_eV": -8.5, "lower_mark_eV": -9.7, "upper_mark_eV": -2.3}, "Sn 5p": {"electrons_per_atom": 3.0, "centre_eV": -3.9, "lower_mark_eV": -6.0, "upper_mark_eV": -0.7}}, "states_at_the_fermi_level_per_eV_per_atom": 0.6, "mean_states_per_eV_per_atom_in_ranges_from_the_fermi_level": {"−1.5 to 0 eV": 0.27, "−0.3 to 0 eV": 0.59, "0 to 0.3 eV": 0.55, "0 to 1.5 eV": 0.91}, "shares_at_the_fermi_level_percent": {"Pd 4d": 30, "Sc 3d": 24, "Sn 5p": 11, "Sn 5s": 3, "the rest": 32}, "states_at_the_fermi_level_per_eV_per_atom_of_its_element": {"Sc 3d": 0.58, "Pd 4d": 0.29, "Sn 5s": 0.12, "Sn 5p": 0.54}}, "structure": {"cell": {"a": 5.678, "b": 11.184, "c": 4.204}, "sites": [["Sc", "4g", 0.1835, 0.1414, 0], ["Pd", "2b", 0, 0, 0.5], ["Pd", "4g", 0.1995, 0.3851, 0], ["Pd", "4h", 0.0664, 0.7503, 0.5], ["Sn", "2d", 0, 0.5, 0.5]], "relaxed_in": "r²SCAN", "starting_structure": "a calculated one from the Alexandria database"}, "ground_state": {"method": "r²SCAN", "program": "our DFT code", "energy_above_hull_meV_per_atom": 47, "magnetic_order": "none"}, "notes_on_the_results": {"notes": ["Within 1.5 eV of the Fermi level the density of states, per eV and atom and averaged over about 0.1 eV, is highest (1.68) at +1.30 eV. Within 1.5 eV of the Fermi level it is lowest (0.098) at −0.85 eV."]}, "run_times": {"this_property": ["Our DFT code, r²SCAN single point with density of states (16 atoms, 216 k-points, 1,152-point k-mesh for the density of states): 41 s on 16 vCPUs (AMD EPYC)."]}}